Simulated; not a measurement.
{"formula": "Ba2LaSbO6", "space_group": "R-3", "property": "surface energy and band edges", "of": {"face": "(1 0 -1 1)", "termination": "half a plane of La, with O at 1.12 Å beneath it as cut"}, "method": {"name": "r²SCAN on a slab, with HSE06 for the band edges that are marked so", "program": "dft", "known_error": "In our tests on ten faces, ionisation energies were on average 0.4 eV off in HSE06 and 0.8 in r²SCAN, and up to 1.1 and 1.7 too low (MgO), and seven faces' affinities 0.3 and 0.4 eV off on average, and up to 0.9 and 1.2; the surface energy is untested."}, "notes": ["The band edges are the crystal's own, and leave out the face's states in the gap.", "The cut leaves half of one plane on each side, and a face that ends in a whole plane can have very different values.", "The cut breaks 12.4 Ba–O (2.78 to 3.11 Å) and 9.3 La–O (2.37 Å) bonds per nm², besides 6.2 Ba–O (3.37 Å) contacts, for the two new faces together.", "The slab is bare and stoichiometric. A learned potential (PET-OMat) chose its cut and starting positions, from which r²SCAN relaxed it, with its middle held. A reconstruction may have been missed.", "The values leave out spin–orbit coupling.", "The remaining notes are on the crystal's structure and ground state.", "The gap in r²SCAN is typically 20 to 30% too narrow, by our tests."], "caution": "Some of these results are doubtful; see the notes after them.", "values": {"surface_energy_J_per_m2": 1.32, "ionisation_energy_eV": 3.23, "electron_affinity_eV": -1.68, "ionisation_energy_hse06_eV": 3.86, "electron_affinity_hse06_eV": -2.0, "gap_at_face_eV": 2.22, "filled_surface_states_above_valence_top_eV": 0.15, "empty_surface_states_below_conduction_bottom_eV": 2.54, "tensile_surface_stress_averaged_over_directions_N_per_m": 0.9, "outer_atoms_move_out_from_slab_middle_A": {"La": -0.19}}, "structure": {"cell": {"a": 6.14, "c": 14.852}, "sites": [["Ba", "6c", 0, 0, 0.2517], ["La", "3a", 0, 0, 0], ["Sb", "3b", 0, 0, 0.5], ["O", "18f", 0.031, 0.4669, 0.2441]], "relaxed_in": "r²SCAN", "starting_structure": "a calculated one from the Materials Project", "slab": {"atoms": 80, "thickness_A": 20.0, "surface_cell": {"a": 6.14, "b": 10.52, "gamma": 90.0}}}, "ground_state": {"method": "r²SCAN", "program": "dft", "energy_above_hull_meV_per_atom": 0, "magnetic_order": "none"}, "notes_on_the_results": {"notes": ["The lowest of the face's empty states lies only 0.86 eV under the vacuum level, and so may reach well outside the face."]}, "run_times": {"this_property": ["The learned potential PET-OMat, first guess at the structure, which DFT may not use (10 atoms): 8 s on 4 vCPUs (AMD EPYC).", "The learned potential PET-OMat, screening and relaxations of candidate slabs, 3 runs (at most 128 atoms): from 59 s (1 face) to 6.1 min (12 faces) on 16 vCPUs (Intel Xeon), summing to 8.2 min.", "r²SCAN single point, 8 runs (cell with vacuum): from 20 s (40 atoms, 12 k-points) to 52 s (50 atoms, 16 k-points) on 16 vCPUs (AMD EPYC), summing to 4.4 min.", "r²SCAN single point, 5 runs: from 32 s (10 atoms, 96 k-points) to 94 s (40 atoms, 4 k-points, cell with vacuum) on 4 vCPUs (Intel Xeon), summing to 4.4 min.", "r²SCAN relaxation in a fixed cell, 6 runs (cell with vacuum): from 21 s (40 atoms, 6 k-points, 6 steps) to 55 s (50 atoms, 9 k-points, 8 steps) on 16 vCPUs (AMD EPYC), summing to 3.5 min.", "r²SCAN single point with band energies, 3 runs (cell with vacuum): from 65 s (60 atoms, 12 k-points, bands at 20 k-points) to 81 s (80 atoms, 8 k-points, bands at 17 k-points) on 16 vCPUs (AMD EPYC), summing to 3.8 min.", "r²SCAN single point with band energies, 2 runs (10 atoms, bands at 1 k-point): 6 s (3×3×3 k-mesh) and 6 s (50 k-points) on 4 vCPUs (AMD EPYC).", "HSE06 single point with band energies (10 atoms, 3×3×3 k-mesh, bands at 1 k-point): 8 s on 16 vCPUs (AMD EPYC).", "HSE06 single point, 3 runs (4 k-points, cell with vacuum): from 5.6 min (30 atoms) to 89 min (60 atoms) on 16 vCPUs (AMD EPYC), summing to 1.8 h.", "Together these used 34 vCPU-hours.", "These runs were for 3 cuts of its faces together."]}}